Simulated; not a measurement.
{"series": "Ions by the loss of H from siloxanes, in the gas", "what_changes": "the molecule", "about": "These values are gathered from the members' own records, and the series may have further members that aren't given here. A pair of members is compared in the methods that have both. The methods disagree on it if two put it in opposite orders, each by more than any stated margin, and it's otherwise too close to tell if one is within that margin. Signs are counted likewise. A percentage is null where the mean size is within the margin. Agreement between methods doesn't show that they're right.", "quantities": [{"quantity": "the threshold at 0 K of dissociative attachment, with the electron on what is lost, in eV", "methods_and_checks": ["A threshold is the least energy that an electron has to bring for the parts at rest, with no barrier or resonance calculated, and a negative one means that the step gives out energy. Single points in PySCF, in a triple-zeta basis with diffuse functions (quadruple zeta for CCSD(T)), on ωB97X-D3(BJ) structures, with a shared spin–orbit shift and, unless the value is vertical, zero-point energy. A member may never have been made. Each ion has the lowest form that any start reached. Other isomers weren't searched for, and may lie lower. Thresholds of attachment aren't checked against measurements."], "members": [{"member": "e⁻ + (SiH3)2O → SiH2(OSiH3) + H⁻", "ωB97M-V": 3.21, "PBE0-D3(BJ)": 3.15, "r²SCAN-D4": 3.07, "B2GP-PLYP-D3(BJ)": 3.35, "CCSD(T)": 3.24}, {"member": "e⁻ + TMDSO → (CH3)2SiHOSi(CH3)2 + H⁻", "ωB97M-V": 3.3, "PBE0-D3(BJ)": 3.22, "r²SCAN-D4": 3.14, "B2GP-PLYP-D3(BJ)": 3.42, "CCSD(T)": 3.31}, {"member": "e⁻ + TMDSO → (CH3)2SiHOSiH(CH2)CH3 + H⁻", "ωB97M-V": 3.56, "PBE0-D3(BJ)": 3.6, "r²SCAN-D4": 3.43, "B2GP-PLYP-D3(BJ)": 3.72, "CCSD(T)": 3.59}, {"member": "e⁻ + (SiMe2OMe)2O → CH3OSi(CH3)2OSi(CH3)2OCH2 + H⁻", "ωB97M-V": 3.29, "PBE0-D3(BJ)": 3.32, "r²SCAN-D4": 3.17, "B2GP-PLYP-D3(BJ)": 3.48}, {"member": "e⁻ + SiMe2(OSiMe3)2 → (CH3)3SiOSi(CH3)2OSi(CH2)(CH3)2 + H⁻", "ωB97M-V": 3.55, "PBE0-D3(BJ)": 3.59, "r²SCAN-D4": 3.42, "B2GP-PLYP-D3(BJ)": 3.71}, {"member": "e⁻ + (SiH2O)3 → H5O3Si3 (SMILES O1[SiH]O[SiH2]O[SiH2]1) + H⁻", "ωB97M-V": 3.28, "PBE0-D3(BJ)": 3.23, "r²SCAN-D4": 3.13, "B2GP-PLYP-D3(BJ)": 3.43, "CCSD(T)": 3.33}, {"member": "e⁻ + (SiMe2O)3 → C6H17O3Si3 (SMILES [CH2][Si]1(C)O[Si](C)(C)O[Si](C)(C)O1) + H⁻", "ωB97M-V": 3.58, "PBE0-D3(BJ)": 3.63, "r²SCAN-D4": 3.46, "B2GP-PLYP-D3(BJ)": 3.74}, {"member": "e⁻ + TMCTS → C4H15O4Si4 (SMILES C[Si]1O[SiH](C)O[SiH](C)O[SiH](C)O1) + H⁻", "ωB97M-V": 3.33, "PBE0-D3(BJ)": 3.25, "r²SCAN-D4": 3.15, "B2GP-PLYP-D3(BJ)": 3.45}, {"member": "e⁻ + OMCTS → C8H23O4Si4 (SMILES [CH2][Si]1(C)O[Si](C)(C)O[Si](C)(C)O[Si](C)(C)O1) + H⁻", "ωB97M-V": 3.58, "PBE0-D3(BJ)": 3.62, "r²SCAN-D4": 3.46, "B2GP-PLYP-D3(BJ)": 3.74}], "agreement": {"margin": 0.05, "all methods": {"on_each_member's_sign": {"agree": 9, "disagree": 0}, "on_each_pair's_order": {"agree": 24, "disagree": 0, "too_close_to_tell": 12}}, "PBE0-D3(BJ) against ωB97M-V": {"on_each_member's_sign": {"agree": 9, "disagree": 0}, "on_each_pair's_order": {"agree": 24, "disagree": 0, "too_close_to_tell": 12}, "mean_difference": -0.00778, "mean_absolute_difference_as_percent_of_the_mean_size": 1.5, "mean_absolute_difference_in_changes_between_members_as_percent_of_their_mean_size": 36.9}, "r²SCAN-D4 against ωB97M-V": {"on_each_member's_sign": {"agree": 9, "disagree": 0}, "on_each_pair's_order": {"agree": 24, "disagree": 0, "too_close_to_tell": 12}, "mean_difference": -0.139, "mean_absolute_difference_as_percent_of_the_mean_size": 4.1, "mean_absolute_difference_in_changes_between_members_as_percent_of_their_mean_size": 13.6}, "B2GP-PLYP-D3(BJ) against ωB97M-V": {"on_each_member's_sign": {"agree": 9, "disagree": 0}, "on_each_pair's_order": {"agree": 24, "disagree": 0, "too_close_to_tell": 12}, "mean_difference": 0.151, "mean_absolute_difference_as_percent_of_the_mean_size": 4.4, "mean_absolute_difference_in_changes_between_members_as_percent_of_their_mean_size": 14.2}, "CCSD(T) against ωB97M-V": {"on_each_member's_sign": {"agree": 4, "disagree": 0}, "on_each_pair's_order": {"agree": 5, "disagree": 0, "too_close_to_tell": 1}, "mean_difference": 0.03, "mean_absolute_difference_as_percent_of_the_mean_size": 0.9, "mean_absolute_difference_in_changes_between_members_as_percent_of_their_mean_size": 11.2}}}, {"quantity": "the threshold at 0 K of dissociative ionisation, in eV", "methods_and_checks": ["A threshold is the least energy that an electron has to bring for the parts at rest, with no barrier or resonance calculated, and a negative one means that the step gives out energy. Single points in PySCF, in a triple-zeta basis with diffuse functions (quadruple zeta for CCSD(T)), on ωB97X-D3(BJ) structures, with a shared spin–orbit shift and, unless the value is vertical, zero-point energy. A member may never have been made. Each ion has the lowest form that any start reached. Other isomers weren't searched for, and may lie lower. The check that follows covers only the members that are marked as within it. On 16 measured thresholds of dissociative ionisation (of halomethanes, three hydrides and three carbonyls), ωB97M-V is off by a mean of 0.25 eV (2.1%), which passes the limit of 3% that was set beforehand, as do its trends."], "members": [{"member": "e⁻ + (SiH3)2O → SiH2(OSiH3)⁺ + H + 2 e⁻", "ωB97M-V": 10.91, "PBE0-D3(BJ)": 10.91, "r²SCAN-D4": 11.01, "B2GP-PLYP-D3(BJ)": 10.86, "CCSD(T)": 11.0}, {"member": "e⁻ + TMDSO → (CH3)2SiHOSi(CH3)2⁺ + H + 2 e⁻", "ωB97M-V": 9.75, "PBE0-D3(BJ)": 9.67, "r²SCAN-D4": 9.75, "B2GP-PLYP-D3(BJ)": 9.72, "CCSD(T)": 9.9}, {"member": "e⁻ + TMDSO → (CH3)2SiHOSiH(CH2)CH3⁺ (rearranged) + H + 2 e⁻", "note": "(CH3)2SiHOSiH(CH2)CH3⁺ has 1 stretched or broken Si–H bond (2.41 Å) and 1 new C–H contact at a bonding distance (1.11 Å). So this value isn't comparable with an intact ion's.", "ωB97M-V": 9.75, "PBE0-D3(BJ)": 9.67, "r²SCAN-D4": 9.75, "B2GP-PLYP-D3(BJ)": 9.72, "CCSD(T)": 9.9}, {"member": "e⁻ + (SiMe2OMe)2O → CH3OSi(CH3)2OSi(CH3)2OCH2⁺ (rearranged) + H + 2 e⁻", "note": "CH3OSi(CH3)2OSi(CH3)2OCH2⁺ has 1 new C–O contact at a bonding distance (1.51 Å). So this value isn't comparable with an intact ion's.", "ωB97M-V": 9.73, "PBE0-D3(BJ)": 9.63, "r²SCAN-D4": 9.72, "B2GP-PLYP-D3(BJ)": 9.74}, {"member": "e⁻ + SiMe2(OSiMe3)2 → (CH3)3SiOSi(CH3)2OSi(CH2)(CH3)2⁺ (rearranged) + H + 2 e⁻", "note": "(CH3)3SiOSi(CH3)2OSi(CH2)(CH3)2⁺ has 1 stretched or broken Si–C bond (2.86 Å) and 1 new C–C contact at a bonding distance (1.54 Å). So this value isn't comparable with an intact ion's.", "ωB97M-V": 10.06, "PBE0-D3(BJ)": 9.93, "r²SCAN-D4": 10.06, "B2GP-PLYP-D3(BJ)": 10.05}, {"member": "e⁻ + (SiH2O)3 → H5O3Si3⁺ (from the SMILES O1[SiH]O[SiH2]O[SiH2]1) + H + 2 e⁻", "ωB97M-V": 10.66, "PBE0-D3(BJ)": 10.64, "r²SCAN-D4": 10.71, "B2GP-PLYP-D3(BJ)": 10.62, "CCSD(T)": 10.76}, {"member": "e⁻ + (SiMe2O)3 → C6H17O3Si3⁺ (from the SMILES [CH2][Si]1(C)O[Si](C)(C)O[Si](C)(C)O1) (rearranged) + H + 2 e⁻", "note": "C6H17O3Si3⁺ (from the SMILES [CH2][Si]1(C)O[Si](C)(C)O[Si](C)(C)O1) has 1 stretched or broken Si–C bond (2.78 Å) and 1 new C–C contact at a bonding distance (1.55 Å). So this value isn't comparable with an intact ion's.", "ωB97M-V": 10.38, "PBE0-D3(BJ)": 10.29, "r²SCAN-D4": 10.39, "B2GP-PLYP-D3(BJ)": 10.34}, {"member": "e⁻ + TMCTS → C4H15O4Si4⁺ (from the SMILES C[Si]1O[SiH](C)O[SiH](C)O[SiH](C)O1) + H + 2 e⁻", "ωB97M-V": 9.73, "PBE0-D3(BJ)": 9.65, "r²SCAN-D4": 9.72, "B2GP-PLYP-D3(BJ)": 9.67}, {"member": "e⁻ + OMCTS → C8H23O4Si4⁺ (from the SMILES [CH2][Si]1(C)O[Si](C)(C)O[Si](C)(C)O[Si](C)(C)O1) (rearranged) + H + 2 e⁻", "note": "C8H23O4Si4⁺ (from the SMILES [CH2][Si]1(C)O[Si](C)(C)O[Si](C)(C)O[Si](C)(C)O1) has 1 stretched or broken Si–C bond (2.78 Å), 1 new C–C contact at a bonding distance (1.54 Å), 1 new Si–Si contact at a bonding distance (2.50 Å) and 1 new Si–O contact at a bonding distance (1.79 Å). So this value isn't comparable with an intact ion's.", "ωB97M-V": 9.55, "PBE0-D3(BJ)": 9.4, "r²SCAN-D4": 9.58, "B2GP-PLYP-D3(BJ)": 9.54}], "agreement": {"margin": 0.05, "all methods": {"on_each_member's_sign": {"agree": 9, "disagree": 0}, "on_each_pair's_order": {"agree": 30, "disagree": 0, "too_close_to_tell": 6}}, "PBE0-D3(BJ) against ωB97M-V": {"on_each_member's_sign": {"agree": 9, "disagree": 0}, "on_each_pair's_order": {"agree": 30, "disagree": 0, "too_close_to_tell": 6}, "mean_difference": -0.0811, "mean_absolute_difference_as_percent_of_the_mean_size": 0.8, "mean_absolute_difference_in_changes_between_members_as_percent_of_their_mean_size": 10.0}, "r²SCAN-D4 against ωB97M-V": {"on_each_member's_sign": {"agree": 9, "disagree": 0}, "on_each_pair's_order": {"agree": 30, "disagree": 0, "too_close_to_tell": 6}, "mean_difference": 0.0189, "mean_absolute_difference_as_percent_of_the_mean_size": 0.2, "mean_absolute_difference_in_changes_between_members_as_percent_of_their_mean_size": 7.0}, "B2GP-PLYP-D3(BJ) against ωB97M-V": {"on_each_member's_sign": {"agree": 9, "disagree": 0}, "on_each_pair's_order": {"agree": 30, "disagree": 0, "too_close_to_tell": 6}, "mean_difference": -0.0289, "mean_absolute_difference_as_percent_of_the_mean_size": 0.3, "mean_absolute_difference_in_changes_between_members_as_percent_of_their_mean_size": 4.8}, "CCSD(T) against ωB97M-V": {"on_each_member's_sign": {"agree": 4, "disagree": 0}, "on_each_pair's_order": {"agree": 5, "disagree": 0, "too_close_to_tell": 1}, "mean_difference": 0.123, "mean_absolute_difference_as_percent_of_the_mean_size": 1.2, "mean_absolute_difference_in_changes_between_members_as_percent_of_their_mean_size": 5.2}}}, {"quantity": "the threshold at 0 K of dissociative attachment, with the electron on what remains, in eV", "methods_and_checks": ["A threshold is the least energy that an electron has to bring for the parts at rest, with no barrier or resonance calculated, and a negative one means that the step gives out energy. Single points in PySCF, in a triple-zeta basis with diffuse functions (quadruple zeta for CCSD(T)), on ωB97X-D3(BJ) structures, with a shared spin–orbit shift and, unless the value is vertical, zero-point energy. A member may never have been made. Each ion has the lowest form that any start reached. Other isomers weren't searched for, and may lie lower. Thresholds of attachment aren't checked against measurements."], "members": [{"member": "e⁻ + (SiH3)2O → SiH2(OSiH3)⁻ + H", "ωB97M-V": 2.4, "PBE0-D3(BJ)": 2.34, "r²SCAN-D4": 2.4, "B2GP-PLYP-D3(BJ)": 2.52, "CCSD(T)": 2.48}, {"member": "e⁻ + TMDSO → (CH3)2SiHOSi(CH3)2⁻ + H", "ωB97M-V": 2.89, "PBE0-D3(BJ)": 2.86, "r²SCAN-D4": 2.91, "B2GP-PLYP-D3(BJ)": 2.93, "CCSD(T)": 2.89}, {"member": "e⁻ + TMDSO → (CH3)2SiHOSiH(CH2)CH3⁻ + H", "ωB97M-V": 2.94, "PBE0-D3(BJ)": 2.94, "r²SCAN-D4": 2.92, "B2GP-PLYP-D3(BJ)": 2.97, "CCSD(T)": 2.93}, {"member": "e⁻ + (SiMe2OMe)2O → CH3OSi(CH3)2OSi(CH3)2OCH2⁻ (rearranged) + H", "note": "CH3OSi(CH3)2OSi(CH3)2OCH2⁻ has 1 new C–Si contact at a bonding distance (1.94 Å). So this value isn't comparable with an intact ion's.", "ωB97M-V": 2.54, "PBE0-D3(BJ)": 2.5, "r²SCAN-D4": 2.51, "B2GP-PLYP-D3(BJ)": 2.62}, {"member": "e⁻ + SiMe2(OSiMe3)2 → (CH3)3SiOSi(CH3)2OSi(CH2)(CH3)2⁻ + H", "ωB97M-V": 2.91, "PBE0-D3(BJ)": 2.93, "r²SCAN-D4": 2.9, "B2GP-PLYP-D3(BJ)": 2.93}, {"member": "e⁻ + (SiH2O)3 → H5O3Si3⁻ (from the SMILES O1[SiH]O[SiH2]O[SiH2]1) + H", "ωB97M-V": 2.2, "PBE0-D3(BJ)": 2.19, "r²SCAN-D4": 2.25, "B2GP-PLYP-D3(BJ)": 2.36, "CCSD(T)": 2.31}, {"member": "e⁻ + (SiMe2O)3 → C6H17O3Si3⁻ (from the SMILES [CH2][Si]1(C)O[Si](C)(C)O[Si](C)(C)O1) + H", "ωB97M-V": 2.97, "PBE0-D3(BJ)": 2.98, "r²SCAN-D4": 2.96, "B2GP-PLYP-D3(BJ)": 3.0}, {"member": "e⁻ + TMCTS → C4H15O4Si4⁻ (from the SMILES C[Si]1O[SiH](C)O[SiH](C)O[SiH](C)O1) + H", "ωB97M-V": 2.46, "PBE0-D3(BJ)": 2.47, "r²SCAN-D4": 2.52, "B2GP-PLYP-D3(BJ)": 2.55}, {"member": "e⁻ + OMCTS → C8H23O4Si4⁻ (from the SMILES [CH2][Si]1(C)O[Si](C)(C)O[Si](C)(C)O[Si](C)(C)O1) + H", "ωB97M-V": 2.9, "PBE0-D3(BJ)": 2.93, "r²SCAN-D4": 2.9, "B2GP-PLYP-D3(BJ)": 2.93}], "agreement": {"margin": 0.05, "all methods": {"on_each_member's_sign": {"agree": 9, "disagree": 0}, "on_each_pair's_order": {"agree": 24, "disagree": 0, "too_close_to_tell": 12}}, "PBE0-D3(BJ) against ωB97M-V": {"on_each_member's_sign": {"agree": 9, "disagree": 0}, "on_each_pair's_order": {"agree": 26, "disagree": 0, "too_close_to_tell": 10}, "mean_difference": -0.00778, "mean_absolute_difference_as_percent_of_the_mean_size": 0.9, "mean_absolute_difference_in_changes_between_members_as_percent_of_their_mean_size": 10.7}, "r²SCAN-D4 against ωB97M-V": {"on_each_member's_sign": {"agree": 9, "disagree": 0}, "on_each_pair's_order": {"agree": 27, "disagree": 0, "too_close_to_tell": 9}, "mean_difference": 0.00667, "mean_absolute_difference_as_percent_of_the_mean_size": 0.8, "mean_absolute_difference_in_changes_between_members_as_percent_of_their_mean_size": 10.7}, "B2GP-PLYP-D3(BJ) against ωB97M-V": {"on_each_member's_sign": {"agree": 9, "disagree": 0}, "on_each_pair's_order": {"agree": 28, "disagree": 0, "too_close_to_tell": 8}, "mean_difference": 0.0667, "mean_absolute_difference_as_percent_of_the_mean_size": 2.5, "mean_absolute_difference_in_changes_between_members_as_percent_of_their_mean_size": 16.8}, "CCSD(T) against ωB97M-V": {"on_each_member's_sign": {"agree": 4, "disagree": 0}, "on_each_pair's_order": {"agree": 5, "disagree": 0, "too_close_to_tell": 1}, "mean_difference": 0.045, "mean_absolute_difference_as_percent_of_the_mean_size": 1.9, "mean_absolute_difference_in_changes_between_members_as_percent_of_their_mean_size": 16.2}}}]}